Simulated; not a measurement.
{"formula": "AgGaGeS4", "space_group": "I-4", "property": "point defect", "of": {"defect": "S vacancy"}, "method": {"name": "r²SCAN supercell at one k-point, searched from several starting structures in PBEsol, corrected for its size, and set against HSE06's band edges", "program": "VASP 6.6.1, with our DFT code for the band edges and the permittivity, and pydefect 0.10.1 for the correction", "known_error": "Seven anion vacancies' levels were 0.6 eV from measured ones on average; formation energies were 0.5 eV off for Schottky and Frenkel pairs, nearly all in halides, and a like calculation of neutral oxygen vacancies was 0.8 eV off."}, "notes": ["Charges from +2 to −2 were calculated, in a supercell of 56 atoms whose images lie 11.5 Å apart. There, at one mean-value k-point, away from Γ, VASP relaxed 13 defect structures with PBEsol, and then, with r²SCAN, the best at each charge that the defect held. A relaxation stops, often at its first step in the second functional, once it is predicted to gain under 4 meV more in the first or 8 meV in the second, and that gain is counted. One that runs out of steps may have up to 50 meV left. The size correction (after Kumagai and Oba) uses a static permittivity of 8.4 to 8.8 by axis.", "The remaining notes are on the crystal's structure and ground state.", "r²SCAN puts Cu's and Ag's filled d levels too high, so such a compound's gap is typically 0.6 to 1.1 eV too narrow, and can close."], "caution": "Some of these results are doubtful; see the notes after them.", "values": {"host_band_gap_eV": 3.07, "stable_charges": [2, 0, -1, -2], "transition_levels": [{"charges": "+2/0", "above_valence_band_eV": 0.79, "below_conduction_band_eV": 2.28}, {"charges": "0/-1", "above_valence_band_eV": 1.88, "below_conduction_band_eV": 1.19}, {"charges": "-1/-2", "above_valence_band_eV": 2.52, "below_conduction_band_eV": 0.55}], "formation_energy_with_fermi_level_at_valence_band_top_eV": {"+2": -0.05, "+1": 1.19, "0": 1.53, "-1": 3.42, "-2": 5.94}, "formation_energy_with_fermi_level_in_mid_gap_eV": 1.53, "growth_for_these_energies": {"favours_the_defect": "most", "chemical_potentials_from_elements_at_0_K_eV": {"S": -0.6}, "in_equilibrium_with": ["elemental Ge", "solid AgGaS₂ from the Materials Project"]}, "opposite_growth": {"chemical_potentials_from_elements_at_0_K_eV": {"S": 0.0}, "in_equilibrium_with": ["elemental S"], "adds_to_formation_energy_eV": 0.6}, "unpaired_electrons": {"+2": 0, "0": 0, "-1": 1, "-2": 0}, "capture_of_a_carrier": {"charge_before": 2, "captures": "electron", "zero_phonon_line_eV": 1.82, "relaxation_energy_eV": 0.61, "mean_phonon_energy_meV": 31, "huang_rhys_factor": 19.9, "classical_barrier_to_nonradiative_capture_eV": 0.61, "emission_peak_if_radiative_eV": 1.22, "emission_width_at_300_K_eV": 0.44}}, "structure": {"cell": {"a": 5.737, "c": 9.675}, "sites": [["Ag", "2a", 0, 0, 0], ["Ga", "2b", 0, 0, 0.5], ["Ge", "2c", 0, 0.5, 0.25], ["S", "8g", 0.2187, 0.2435, 0.3646]], "relaxed_in": "r²SCAN", "starting_structure": "a calculated one from the Alexandria database"}, "ground_state": {"method": "r²SCAN", "program": "our DFT code", "energy_above_hull_meV_per_atom": 0, "magnetic_order": "none"}, "notes_on_the_results": {"notes": ["Aligned by the mean electrostatic potential, HSE06's valence-band top lies 0.52 eV below r²SCAN's, and its conduction-band bottom 0.22 eV above r²SCAN's, whose gap is 2.33 eV with the supercell's settings. Unless it is said below, a deep level stays put while those edges move, so its depth changes by that edge's shift.", "The level (+2/0) takes more than one electron at once (negative U), and there the charge +1 lies 0.45 eV higher.", "At a charge of +2, one Ge atom nearby moves 1.0 Å away from the site, and then has 3 S at 2.18 Å. At a charge of 0, its nearest Ge (at first 2.23 Å away) moves about 0.4 Å inwards, its nearest Ga (at first 2.29 Å away) moves about 0.3 Å inwards, and its nearest Ag (at first 2.55 Å away) moves about 0.55 Å outwards. At a charge of −1, with one unpaired electron and 53% of the atoms' spin on one Ga, one Ag and one Ge, one Ag atom nearby moves 1.3 Å towards the site, and then has 1 Ge at 2.60 Å, 1 Ga at 2.61 Å and 2 S at 2.67 to 2.81 Å. At a charge of −2, one Ag atom nearby moves 1.3 Å towards the site, and then has 1 Ga at 2.53 Å, 1 Ge at 2.68 Å and 2 S at 2.70 Å.", "At a charge of +2 the defect can capture an electron from the conduction-band bottom, which frees 1.82 eV. The atoms then move, by 4.1 amu^½ Å in mass-weighted distance, and give 0.61 eV to phonons, so the emission peaks at 1.22 eV. Of that relaxation, 0.11 eV is the correction for the cell's size, mostly for the ions' polarisation beyond it. The motion and its forces are only those within the cell. By the forces that set off that motion, the phonons' mean energy is 31 meV, and so the Huang–Rhys factor is 20. That makes the band 0.32 eV wide at half its height in the cold, and 0.44 eV at 300 K. The two states' parabolas cross 0.61 eV up, which is the classical barrier to capture without light. Any error in HSE06's gap passes into these energies. This capture is at the level (+2/+1), 1.25 eV above the valence-band top and 1.82 eV below the conduction-band bottom. That isn't among the levels above, since the state at a charge of +1 misses being stable by 0.45 eV where it comes nearest. In that state, with one unpaired electron and 70% of the atoms' spin on one Ge, two S and one Ag, one Ge atom nearby moves 1.3 Å away from the site, and then has 3 S at 2.25 to 2.28 Å and 1 Ag at 2.61 Å. Stiff modes rule the phonons' mean energy, so the Huang–Rhys factor is a lower bound. The electron is taken from its band's edge, though by this method it first traps itself in this crystal, by perhaps 0.24 eV, which would lower the zero-phonon line by as much. In our tests in GaN, this method's emission peaks were 0.15 to 0.9 eV too low.", "With the Fermi level less than 0.03 eV above the valence-band top, or less than 0.10 eV below the conduction-band bottom, its energy is below zero, so it would form until it had pushed the Fermi level back.", "Only the nearest neighbours are listed, so longer bonds may be left out. HSE06 often makes so wide a gap too narrow, by a few tenths of an eV or, in the widest, by over 2 eV, so levels may lie further from one edge or both than is given, and one just inside the true gap may be missed. The edges' error also passes into the formation energies of charged states, and of those with a shallow or localised carrier.", "The remaining notes are on the crystal's structure and ground state.", "Learned potentials relaxed some other structures of this formula and put them higher, and DFT didn't calculate them, so one may still be lower."]}, "run_times": {"this_property": ["Our DFT code, r²SCAN single point (7 atoms, 4×4×4 k-mesh): 5 s on 4 vCPUs (AMD EPYC).", "Our DFT code, HSE06 single point with band energies (7 atoms, 4×4×4 k-mesh, bands at 3 k-points): 47 s on 16 vCPUs (AMD EPYC).", "Our DFT code, r²SCAN single point with band energies (7 atoms, 5×5×5 k-mesh, bands at 4 k-points): 8 s on 4 vCPUs (AMD EPYC).", "Our DFT code, r²SCAN DFPT Γ-point phonons, permittivity and Born charges with their ground state (7 atoms, 5×5×5 k-mesh, further k-points of its own for the field's response): 24 s on 16 vCPUs (AMD EPYC).", "pydefect, finite-size charge corrections, 16 runs: 2 to 3 s each on 4 vCPUs, summing to 34 s.", "Its runs, timed or not, include those on the perfect crystal, and any on an element, but not those behind its hull of competing phases."]}}